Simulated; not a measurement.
{"formula": "Rb5SiAs3", "space_group": "Pnma", "property": "effective masses", "method": {"name": "r²SCAN+rVV10 without spin–orbit coupling or phonons, as the bare bands' conductivity masses, averaged over each edge's carriers at 300 K", "program": "The DFT code and BoltzTraP2 26.3.1", "known_error": "In our tests against HSE06 with spin–orbit coupling, r²SCAN's mean masses were 8% off for the electrons of 12 semiconductors and 13% off for the holes of nine, which were mostly too light."}, "notes": ["A carrier's mass is the harmonic mean over directions.", "The distance to the next band is the least at one k-point, among the states within 0.1 eV of the edge.", "Coordinates of k are in the reciprocal axes of the conventional cell."], "caution": "The crystal's structure or ground state is in some doubt; see the notes after the results.", "structure": {"cell": {"a": 14.053, "b": 5.629, "c": 15.383}, "sites": [["Rb", "4c", 0.057, 0.25, 0.1529], ["Rb", "4c", 0.068, 0.25, 0.446], ["Rb", "4c", 0.1171, 0.25, 0.6827], ["Rb", "4c", 0.2834, 0.25, 0.2885], ["Rb", "4c", 0.3544, 0.25, 0.5449], ["Si", "4c", 0.2606, 0.25, 0.9254], ["As", "4c", 0.0993, 0.25, 0.9063], ["As", "4c", 0.3136, 0.25, 0.0659], ["As", "4c", 0.365, 0.25, 0.8097]], "relaxed_in": "r²SCAN+rVV10", "starting_structure": "a measured one from the Crystallography Open Database"}, "values": {"electron_mass_mₑ": 1.0, "electron_masses_by_direction_mₑ": {"along a": 0.8, "along b": 0.95, "along c": 1.5}, "electron_density_of_states_mass_mₑ": 1.5, "effective_density_of_conduction_states_at_300_K_per_cm3": 4.4e+19, "conduction_bottom_at": "zone-boundary point k = (0, 0.5, 0)", "distance_to_the_next_conduction_band_eV": 0.0, "hole_mass_mₑ": 2.6, "hole_masses_by_direction_mₑ": {"along b": 1.9, "along c": 2.0, "along a": 6.8}, "hole_density_of_states_mass_mₑ": 3.6, "effective_density_of_valence_states_at_300_K_per_cm3": 1.7e+20, "valence_top_at": "near k = (0.33, 0, 0)", "distance_to_the_next_valence_band_eV": 0.0}, "ground_state": {"method": "r²SCAN+rVV10", "program": "dft", "energy_above_hull_meV_per_atom": 0, "magnetic_order": "none"}, "notes_on_the_results": {"notes": ["Two bands meet at the conduction bottom, to within 5 meV.", "The remaining notes are on the crystal's structure and ground state.", "At its size, the gap in r²SCAN+rVV10 is typically 20 to 40% too narrow, by our tests, and can be under half the real one."]}, "run_times": {"this_property": ["r²SCAN+rVV10 single point with band energies, 7 runs (36 atoms, 20 k-points): from 17 s (bands at 2 k-points) to 2.6 min (bands at 320 k-points) on 16 vCPUs (AMD EPYC), summing to 9.9 min.", "BoltzTraP2, band interpolation and Boltzmann transport (36 atoms, 8 bands, 416 irreducible k-points): 8 s on 4 vCPUs (Intel Xeon).", "Together these used 2.7 vCPU-hours."]}}